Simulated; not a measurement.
{"formula": "MgHfMoO6", "space_group": "P4_2nm", "property": "electric field gradients and quadrupole couplings", "method": {"name": "r²SCAN", "program": "dft", "known_error": "In our tests on 74 crystals, 83 quadrupole couplings of various elements lay typically 10% from the measured ones, and within 25% four times in five, though small ones can be far off."}, "notes": ["The gradients are for atoms at rest. Vzz is the tensor's principal value of largest size. A coupling is the size of eQVzz/h, for the isotope's tabulated quadrupole moment Q (Stone, IAEA, INDC(NDS)-0833, 2021). A site's number counts its element's sites in the structure's order.", "Spin–orbit coupling is left out, which can move the gradients at and beside Hf. In our tests it moved some heavy elements' by next to nothing, and Bi's in Bi₂Se₃ by over half.", "The remaining notes are on the crystal's structure and ground state.", "The gap in r²SCAN is typically 20 to 30% too narrow, by our tests."], "values": {"sites": {"Mg": {"Vzz_1e21_V_per_m2": 0.34, "asymmetry": 0.38, "Vzz_axis": "at right angles to c", "isotope": "25Mg", "quadrupole_coupling_size_MHz": 1.62, "highest_NQR_line_MHz": 0.472}, "Hf": {"Vzz_1e21_V_per_m2": 10.9, "asymmetry": 0.13, "isotope": "177Hf", "quadrupole_coupling_size_MHz": 890, "highest_NQR_line_MHz": 190}, "Mo": {"Vzz_1e21_V_per_m2": -3.27, "asymmetry": 0.46, "isotope": "95Mo", "quadrupole_coupling_size_MHz": 1.74, "highest_NQR_line_MHz": 0.502}, "O1": {"Vzz_1e21_V_per_m2": -1.39, "asymmetry": 0.61, "isotope": "17O", "quadrupole_coupling_size_MHz": 0.859, "highest_NQR_line_MHz": 0.242}, "O2": {"Vzz_1e21_V_per_m2": -1.59, "asymmetry": 0.62, "isotope": "17O", "quadrupole_coupling_size_MHz": 0.985, "highest_NQR_line_MHz": 0.278}, "O3": {"Vzz_1e21_V_per_m2": 2.76, "asymmetry": 0.51, "isotope": "17O", "quadrupole_coupling_size_MHz": 1.71, "highest_NQR_line_MHz": 0.489}}}, "structure": {"cell": {"a": 4.736, "c": 9.207}, "sites": [["Mg", "2a", 0, 0, 0], ["Hf", "2a", 0, 0, 0.3319], ["Mo", "2a", 0, 0, 0.6672], ["O", "4c", 0.1904, 0.1904, 0.5139], ["O", "4c", 0.1921, 0.1921, 0.8217], ["O", "4c", 0.2119, 0.2119, 0.1702]], "relaxed_in": "r²SCAN", "starting_structure": "a calculated one from the Alexandria database"}, "ground_state": {"method": "r²SCAN", "program": "dft", "energy_above_hull_meV_per_atom": 98, "magnetic_order": "none"}, "run_times": {"this_property": ["r²SCAN single point with electric field gradients (18 atoms, 192 k-points): 25 s on 4 vCPUs (AMD EPYC)."]}}